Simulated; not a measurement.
{"formula": "K3Er2BiTe6", "space_group": "C2/m", "property": "effective masses", "method": {"name": "r²SCAN+rVV10 without spin–orbit coupling or phonons, as the bare bands' conductivity masses, averaged over each edge's carriers at 300 K", "program": "Our DFT code and BoltzTraP2 26.3.1", "known_error": "Without spin–orbit coupling, masses in compounds of Tl, Pb, Bi, Po or At can be far off, and in our tests on two lead chalcogenides were about four times the measured ones or more."}, "notes": ["A carrier's mass is the harmonic mean over directions.", "The distance to the next band is the least at one k-point, among the states within 0.1 eV of the edge.", "Spin–orbit coupling on its heavy atoms can change the masses markedly.", "Real 4f levels, which are left out, can lie within the gap, and then take the place of a band edge.", "Coordinates of k are in the reciprocal axes of the conventional cell.", "The remaining notes are on the crystal's structure and ground state.", "Er is calculated as trivalent, with its 4f electrons held in the core, so their moment and levels are left out. Its PAW file is pslibrary's, regenerated with an added f projector that was set by agreement with VASP.", "Without spin–orbit coupling, the gap in r²SCAN+rVV10 of a compound of Pb, Bi or Po can be far wider than the real one, as it is in PbTe and Bi₂Te₃.", "With spin–orbit coupling a gap in r²SCAN+rVV10 is usually too narrow, so it needn't be nearer the real one than the gap without.", "The ground state's values with spin–orbit coupling are our DFT code's without it, plus the changes that VASP finds in r²SCAN, since our DFT code can't add it with our PAW files that hold 4f electrons in the core."], "caution": "The crystal's structure or ground state is in some doubt; see the notes after the results.", "structure": {"cell": {"a": 7.742, "b": 13.409, "c": 8.495, "beta": 107.68}, "sites": [["K", "2a", 0, 0, 0], ["K", "4g", 0, 0.3363, 0], ["Er", "4h", 0, 0.1671, 0.5], ["Bi", "2d", 0, 0.5, 0.5], ["Te", "4i", 0.2297, 0, 0.7099], ["Te", "8j", 0.2405, 0.33, 0.7112]], "relaxed_in": "r²SCAN+rVV10", "starting_structure": "a calculated one from the Alexandria database"}, "values": {"electron_mass_mₑ": 0.99, "electron_masses_by_direction_mₑ": {"at 9° from the normal to the ab plane": 0.69, "at 9° from a": 1.2, "along b": 1.4}, "electron_density_of_states_mass_mₑ": 1.7, "effective_density_of_conduction_states_at_300_K_per_cm3": 5.3e+19, "conduction_bottom_at": "zone-boundary point k = (0, 1, 0)", "distance_to_the_next_conduction_band_eV": 0.08, "hole_mass_mₑ": 1.8, "hole_masses_by_direction_mₑ": {"along a": 1.3, "along b": 1.4, "normal to the ab plane": 4.4}, "hole_density_of_states_mass_mₑ": 3.6, "effective_density_of_valence_states_at_300_K_per_cm3": 1.7e+20, "valence_top_at": "near k = (0.13, 0.11, −0.04)", "distance_to_the_next_valence_band_eV": 0.0}, "ground_state": {"method": "r²SCAN+rVV10", "program": "our DFT code", "energy_above_hull_meV_per_atom": 3, "magnetic_order_without_4f_moments": "none"}, "notes_on_the_results": {"notes": ["The remaining notes are on the crystal's structure and ground state.", "The ground state's band edges weren't searched for again with spin–orbit coupling, so its gap with that may be too wide."]}, "run_times": {"this_property": ["Our DFT code, r²SCAN+rVV10 single point with band energies, 5 runs (12 atoms, 3×3×3 k-mesh): from 14 s (bands at 264 k-points) to 46 s (bands at 320 k-points) on 16 vCPUs, summing to 2.4 min.", "Our DFT code, r²SCAN+rVV10 single point with band energies (12 atoms, 3×3×3 k-mesh, bands at 1 k-point): 27 s on 4 vCPUs (Intel Xeon).", "BoltzTraP2, band interpolation and Boltzmann transport (12 atoms, 7 bands, 550 irreducible k-points): 5 s on 4 vCPUs (Intel Xeon).", "Together these used 40 vCPU-minutes."]}}